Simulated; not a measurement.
{"formula": "Ta2MoB6", "space_group": "P6/mmm", "property": "electric field gradients and quadrupole couplings", "method": {"name": "r²SCAN", "program": "dft", "known_error": "In our tests on 74 crystals, none a known magnet or with a U, 83 quadrupole couplings lay typically 10% from the measured ones, but small ones can be far off, and in four salts with nearly degenerate d orbitals Fe's Mössbauer splittings were mostly 1.6 to 3 times too large."}, "notes": ["The gradients are for atoms at rest. Vzz is the tensor's principal value of largest size. A coupling is the size of eQVzz/h, for the isotope's tabulated quadrupole moment Q (Stone, IAEA, INDC(NDS)-0833, 2021).", "Spin–orbit coupling is left out, which can move the gradients at and beside Ta. In our tests it moved some heavy elements' by next to nothing, and Bi's in Bi₂Se₃ by over half.", "The gradients are those of the magnetic state, whose order, uneven filling of the orbitals or slight distortion can give a site a gradient or an asymmetry that the structure's symmetry forbids. Where it makes a site's atoms differ, the largest is given. An NQR line leaves out the hyperfine field of that order, which would split it."], "caution": "Some of these results are doubtful; see the notes after them.", "values": {"sites": {"Ta": {"Vzz_1e21_V_per_m2": 11.4, "asymmetry": 0.01, "isotope": "181Ta", "quadrupole_coupling_size_MHz": 877, "highest_NQR_line_MHz": 188}, "Mo": {"Vzz_1e21_V_per_m2": 1.49, "asymmetry": 0.1, "isotope": "95Mo", "quadrupole_coupling_size_MHz": 0.792, "highest_NQR_line_MHz": 0.237}, "B": {"Vzz_1e21_V_per_m2": -0.25, "asymmetry": 0.55, "Vzz_axis": "at right angles to c", "isotope": "11B", "quadrupole_coupling_size_MHz": 0.249, "highest_NQR_line_MHz": 0.131}}}, "structure": {"cell": {"a": 5.296, "c": 3.339}, "sites": [["Ta", "2c", "1/3", "2/3", 0], ["Mo", "1a", 0, 0, 0], ["B", "6k", 0.3324, 0, 0.5]], "relaxed_in": "r²SCAN", "starting_structure": "a calculated one from the Alexandria database"}, "ground_state": {"method": "r²SCAN", "program": "dft", "energy_above_hull_meV_per_atom": 107, "magnetic_order": "antiferromagnetic", "kind_of_order_is_decided_in_this_method": false}, "notes_on_the_results": {"notes": ["By Löwdin's projections, B's p orbital along the axis of Vzz holds 0.87 electrons, and the two across it 0.88 each on average. These counts move charge from anions to cations, so they compare only between sites with like neighbours, and to about 0.03 electron. In our tests an imbalance of under 0.2 electron followed the gradient poorly.", "At Ta and Mo, a coarser mesh of k-points may change the gradient by up to a quarter, or by 0.04 × 10²¹ V/m² where it is small.", "The remaining notes are on the crystal's structure and ground state.", "The magnetic order is undecided, since the lowest states are too close to rank with confidence. DFT often gives a metal weak moments that the real one lacks, so this one's may not be real."]}, "run_times": {"this_property": ["r²SCAN single point with electric field gradients, 2 runs (18 atoms, spin-polarised): 17 s (528 k-points) and 39 s (1,120 k-points) on 16 vCPUs (AMD EPYC).", "r²SCAN single point (18 atoms, 750 k-points, spin-polarised): 32 s on 16 vCPUs (AMD EPYC).", "Together these used 23 vCPU-minutes."]}}